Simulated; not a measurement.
{"formula": "Zn2SnS4", "space_group": "I-42m", "property": "electronic permittivity and Born charges", "method": {"name": "HSE06 perturbation theory, with the ions held, on the structure from r²SCAN", "program": "dft", "known_error": "In our tests of HSE06 on 19 crystals without moments, the electronic permittivity was typically 2% from the measured one, and at worst 35% too low."}, "notes": ["The indices and the reflectance, at normal incidence, hold well below the gap and above the vibrations, and the polarisability is by Clausius and Mossotti's relation. A single permittivity is a mean over directions, and the single index and the reflectance follow from the mean electronic permittivity. The principal indices are listed lowest first, and the birefringence is their spread.", "Tensors have x along a and y in the plane of a and b, and a Born tensor is that of the atom at its site's listed position, with a row for each direction of the field.", "The structure's stability wasn't tested in HSE06.", "The values leave out spin–orbit coupling.", "The remaining notes are on the crystal's structure and ground state.", "The gap in r²SCAN is typically 20 to 30% too narrow, by our tests."], "caution": "Some of these results are doubtful; see the notes after them.", "values": {"electronic_permittivity": 5.35, "refractive_index": 2.31, "principal_refractive_indices": [2.292, 2.292, 2.35], "birefringence": 0.058, "reflectance_below_the_gap": 0.157, "electronic_polarisability_Å3_per_formula_unit": 22.3, "electronic_permittivity_tensor": [[5.26, 0, 0], [0, 5.26, 0], [0, 0, 5.52]], "born_charges_e": [{"site": "Zn", "mean": 2.03, "tensor": [[2.06, -0.48, 0], [0.48, 2.06, 0], [0, 0, 1.97]]}, {"site": "Sn", "mean": 3.12, "tensor": [[2.84, 0, 0], [0, 2.84, 0], [0, 0, 3.69]]}, {"site": "S", "mean": -1.8, "tensor": [[-1.74, 0.29, -0.42], [0.29, -1.74, -0.42], [-0.35, -0.35, -1.91]]}]}, "structure": {"cell": {"a": 5.428, "c": 10.711}, "sites": [["Zn", "4d", 0, 0.5, 0.25], ["Sn", "2a", 0, 0, 0], ["S", "8i", 0.2385, 0.2385, 0.3752]], "relaxed_in": "r²SCAN", "starting_structure": "a calculated one, made by putting other elements into a structure from the Materials Project or the Crystallography Open Database and relaxing it with the learned potential PET-OMat"}, "ground_state": {"method": "r²SCAN", "program": "dft", "energy_above_hull_meV_per_atom": 42, "magnetic_order": "none"}, "notes_on_the_results": {"notes": ["Those differ slightly, which adds to the error of any difference between the runs, and can by itself fail a check.", "The field's k-mesh was a little too coarse. So HSE06's response is corrected by two thirds of the change that r²SCAN shows from that mesh to a converged one, since HSE06's electronic permittivity changed by about that share in our tests. Uncorrected, the mean electronic permittivity is 5.18."]}, "run_times": {"this_property": ["HSE06 single point (7 atoms, 32 k-points): 13 s on 16 vCPUs (Intel Xeon).", "HSE06 DFPT permittivity and Born charges with their ground state (7 atoms, 32 k-points): 4.8 min on 16 vCPUs (Intel Xeon).", "r²SCAN DFPT permittivity and Born charges with their ground state (7 atoms, 32 k-points): 65 s on 4 vCPUs (Intel Xeon).", "r²SCAN DFPT permittivity and Born charges with their ground state (7 atoms, 5×5×5 k-mesh, further k-points of its own for the field's response): 28 s on 4 vCPUs (Intel Xeon Platinum 8488C).", "Together these used 86 vCPU-minutes."]}}